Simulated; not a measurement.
{"formula": "V2Mn3Ga", "space_group": "Cmmm", "property": "relaxed structure and formation energy", "method": {"name": "r²SCAN", "program": "dft", "known_error": "On magnetic metals in our tests, it missed measured formation enthalpies by 0.08 eV per atom and volumes by 2% on average. Its competing phases and elements may have used one too. Put on one zero, their energies agreed within 0.13 meV per atom in nine of ten, but about one magnetic run in fifty ended in another state."}, "notes": ["A learned potential took the relaxation's first steps, and DFT finished it. No distortion of lower symmetry was looked for, except any that an order of spins or orbitals brings, so the crystal may be unstable against one.", "The hull is built from a list of measured and predicted phases of these elements, in the same method. Most of those were relaxed by a learned potential and then loosely by DFT, which in a few left the potential's cell as it was.", "In our tests the cohesive energies of 22 transition metals missed by 0.4 eV per atom on average, and a compound carries its elements' errors in proportion.", "The states at the Fermi level are averaged over about 0.1 eV.", "A label such as Mn1 counts that element's sites, in the structure's order.", "The formation energy is relative to bcc V, antiferromagnetic δ-Mn (lower in r²SCAN than its usual form) and α-Ga.", "Our list of phases has no other structure of this formula, so none was compared.", "r²SCAN can give a metal moments that are too large, or that the real one lacks, and can choose the wrong order.", "r²SCAN's large moments on V or Mn made several metals' volumes over 5% too large in our tests."], "values": {"formation_energy_eV_per_atom": -0.281, "energy_above_hull_meV_per_atom": 3, "cohesive_energy_eV_per_atom": 3.93, "band_gap_eV": 0.0, "states_at_fermi_level_per_eV_per_atom": 0.4, "unenhanced_sommerfeld_coefficient_mJ_per_K2_per_mol_of_atoms": 0.93, "density_g_per_cm3": 6.8, "volume_Å3_per_atom": 13.69, "magnetic_order": "ferrimagnetic", "kind_of_order_is_decided_in_this_method": true, "net_moment_μB_per_formula_unit": 4.18, "dimensions_of_bonding": 3, "is_polar": false, "nearest_neighbours_Å": {"V–Mn": 2.57, "Mn–Ga": 2.61}, "neighbours": {"V": "8 Mn (2 at 2.57, 4 at 2.61 and 2 at 2.62 Å), 2 Ga at 2.95 Å and 4 V (2 at 3.05 and 2 at 3.07 Å)", "Mn1": "4 V at 2.57 Å, 4 Ga at 2.61 Å and 6 Mn (4 at 3.01 and 2 at 3.07 Å)", "Mn2": "6 V (4 at 2.61 and 2 at 2.62 Å), 2 Ga at 2.64 Å and 6 Mn (2 at 2.94, 2 at 3.01 and 2 at 3.07 Å)", "Ga": "8 Mn (4 at 2.61 and 4 at 2.64 Å), 4 V at 2.95 Å and 2 Ga at 3.07 Å"}, "lowest_mixture_of_other_formulas": [{"formula": "V5Mn6Ga", "space_group": "Immm", "share_of_atoms": 0.5, "formation_energy_eV_per_atom": -0.256, "structure_is_from": "Alexandria"}, {"formula": "Mn2VGa", "space_group": "Fm-3m", "share_of_atoms": 0.5, "formation_energy_eV_per_atom": -0.311, "structure_is_from": "the Materials Project"}], "energy_above_that_mixture_meV_per_atom": 3}, "structure": {"cell": {"a": 4.22, "b": 12.662, "c": 3.073}, "sites": [["V", "4i", 0, 0.3371, 0], ["Mn", "2c", 0.5, 0, 0.5], ["Mn", "4j", 0, 0.1691, 0.5], ["Ga", "2a", 0, 0, 0]], "relaxed_in": "r²SCAN", "before_relaxation": {"source": "a calculated one from the Alexandria database", "space_group": "Cmmm", "cell": {"a": 4.066, "b": 12.205, "c": 2.946}, "sites": [["V", "4i", 0, 0.3372, 0], ["Mn", "2c", 0.5, 0, 0.5], ["Mn", "4j", 0, 0.1719, 0.5], ["Ga", "2a", 0, 0, 0]]}}, "notes_on_the_results": {"notes": ["The relaxed crystal is itself among the listed phases, one from Alexandria."]}, "run_times": {"relaxation_and_ground_state": ["The learned potential PET-OMat, first guess at the structure, which DFT may not use (6 atoms): 7 s on 4 vCPUs (Intel Xeon).", "r²SCAN single point, 7 runs (6 atoms, spin-polarised): from 25 s (120 k-points) to 2.4 min (560 k-points, light settings) on 4 vCPUs (AMD EPYC), summing to 11 min.", "r²SCAN single point, 4 runs (12 atoms, spin-polarised, light settings): from 40 s (336 k-points) to 6.5 min (320 k-points) on 16 vCPUs (AMD EPYC), summing to 9.2 min.", "r²SCAN relaxation, 4 runs (spin-polarised): from 15 s (6 atoms, 486 k-points, 7 steps) to 58 s (12 atoms, 245 k-points, 14 steps) on 16 vCPUs (AMD EPYC), summing to 2.0 min.", "r²SCAN single point, 8 runs (6 atoms, spin-polarised): from 12 s to 41 s (both of those: 560 k-points, light settings) on 4 vCPUs (AMD EPYC), summing to 2.7 min.", "r²SCAN single point, 17 runs (12 atoms, spin-polarised): from 10 s (320 k-points, light settings) to 31 s (378 k-points, light settings) on 16 vCPUs (AMD EPYC), summing to 4.7 min.", "r²SCAN single point with band energies (6 atoms, 1,080 k-points, bands at 415 k-points, spin-polarised): 17 s on 16 vCPUs (AMD EPYC).", "Together these used 5.2 vCPU-hours."]}}